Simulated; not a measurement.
{"formula": "Fe2(C2O4)(HPO4)2·2H2O", "space_group": "P-1", "property": "altermagnetism and spin splitting", "method": {"name": "r²SCAN+U+rVV10 (U = 2.5 eV on Fe)", "program": "dft", "known_error": "Its classing of a given order agreed with a second analysis for all 137 antiferromagnets in our tests, so it is as sure as the calculated order and structure."}, "notes": ["These values belong to the calculated collinear order, which may well not be the real one, and another order would have others.", "In the calculated order, spins are opposed in all of the Fe–Fe pairs at 4.69 Å and in none at 4.99 Å. The real crystal's pattern can be another.", "The remaining notes are on the crystal's structure and ground state.", "In our tests on oxides, the gap in r²SCAN with a U missed measured ones by 0.5 eV on average, and was about as often too wide as too narrow.", "r²SCAN+U+rVV10 can choose the wrong magnetic order, or give one to a crystal that really has none."], "structure": {"cell": {"a": 4.989, "b": 7.555, "c": 7.571, "alpha": 96.14, "beta": 101.17, "gamma": 107.08}, "sites": [["Fe", "2i", 0.0369, 0.256, 0.2974], ["H", "2i", 0.2521, 0.0823, 0.607], ["H", "2i", 0.253, 0.4009, 0.9787], ["H", "2i", 0.4534, 0.9617, 0.671], ["C", "2i", 0.1251, 0.9735, 0.0533], ["P", "2i", 0.3564, 0.4553, 0.712], ["O", "2i", 0.2039, 0.8529, 0.9715], ["O", "2i", 0.2121, 0.6018, 0.6718], ["O", "2i", 0.2293, 0.0584, 0.2161], ["O", "2i", 0.229, 0.3375, 0.8521], ["O", "2i", 0.2529, 0.9545, 0.6183], ["O", "2i", 0.2973, 0.3077, 0.5418], ["O", "2i", 0.3174, 0.4509, 0.2065]], "relaxed_in": "r²SCAN+U+rVV10 (U = 2.5 eV on Fe)", "starting_structure": "a measured one from the Crystallography Open Database"}, "values": {"is_altermagnet": false, "largest_spin_moment_within_a_sphere_μB": 3.98}, "ground_state": {"method": "r²SCAN+U+rVV10", "program": "dft", "energy_above_hull_meV_per_atom": 31, "magnetic_order": "antiferromagnetic"}, "notes_on_the_results": {"notes": ["It isn't an altermagnet, since an inversion takes one spin's atoms to the other's, which makes the two spins' bands the same at every k-point. None of the orders that were searched is one."]}}